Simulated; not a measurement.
{"formula": "Sb4Se3S3", "space_group": "Pmc2_1", "property": "refractive index and optical absorption", "method": {"name": "r²SCAN+rVV10 by independent particles, moved to HSE06's gap, without excitons, local fields, phonons or spin–orbit coupling", "program": "dft", "known_error": "In our tests on 54 crystals with direct gaps over 1.2 eV, it missed the refractive index measured below the gap by 3% on average, while Abbe numbers were about a quarter too high, and absorption near the edge was often only half the measured."}, "notes": ["Local fields would lower the index and the absorption most for light polarised perpendicular to its chains. If p, d or f levels of Sb form a band edge, spin–orbit coupling mixes them, which can brighten a weak or forbidden transition, though not one that parity forbids, and can shrink the spread between polarisations.", "The onsets share the error of HSE06's gap. In our tests on 150 semiconductors to which it gave 1 to 4 eV, HSE06 missed the measured gap by 0.3 eV on average, and was up to about 1 eV too narrow in ionic ones.", "Coordinates of k are in the reciprocal axes of the conventional cell.", "The remaining notes are on the crystal's structure and ground state.", "Without spin–orbit coupling, a narrow gap in r²SCAN+rVV10 of a compound of Sb, Te, Hg or Tl can be too wide as well as too narrow."], "caution": "Some of these results are doubtful; see the notes after them.", "values": {"refractive_index_at_long_wavelengths": 3.7, "electronic_permittivity": 13.7, "refractive_index_at_589_nm": 4.83, "refractive_index_at_589_nm_by_polarisation": {"along a": 5.56, "along b": 4.79, "along c": 4.02}, "birefringence_at_long_wavelengths": 0.64, "birefringence_at_589_nm": 1.536, "abbe_number": null, "onset_of_direct_absorption_at_1_per_μm_eV": 1.6, "onset_above_band_gap_eV": 0.11, "onset_of_direct_absorption_at_10_per_μm_eV": 2.03, "direct_absorption_at_589_nm_per_μm": 10, "efficiency_of_an_ideal_solar_cell_0.5_μm_thick_by_direct_absorption_percent": 27.6}, "structure": {"cell": {"a": 3.913, "b": 11.407, "c": 11.611}, "sites": [["Sb", "2a", 0, 0.0885, 0], ["Sb", "2a", 0, 0.2937, 0.3222], ["Sb", "2b", 0.5, 0.2098, 0.6225], ["Sb", "2b", 0.5, 0.4212, 0.9395], ["Se", "2a", 0, 0.049, 0.6869], ["Se", "2a", 0, 0.3815, 0.5285], ["Se", "2b", 0.5, 0.1233, 0.4152], ["S", "2a", 0, 0.3099, 0.8472], ["S", "2b", 0.5, 0.1968, 0.0932], ["S", "2b", 0.5, 0.4454, 0.2651]], "relaxed_in": "r²SCAN+rVV10", "starting_structure": "a calculated one from the Materials Project"}, "ground_state": {"method": "r²SCAN+rVV10", "program": "dft", "energy_above_hull_meV_per_atom": 7, "magnetic_order": "none"}, "notes_on_the_results": {"notes": ["Every transition is moved up by 0.34 eV, which makes the least direct gap 1.60 eV, as in HSE06. The band gap in HSE06 is 1.49 eV, and without phonons nothing is absorbed between the two.", "The transition across r²SCAN+rVV10's least direct gap, at the zone-boundary point k = (0, 0.5, 0), is weak: its Kane energy 2|p|²/m is 0.33 eV, as a mean over polarisations (0.00 along a, 0.00 along b and 0.99 along c). The first transition at that point whose mean Kane energy is 1 eV or more lies 0.24 eV higher.", "Some polarisation reaches 1 per μm at 1.60 eV, and at 1.76 eV all of them do, a spread of 0.16 eV. By axis, it is first reached at 1.76 eV along a, 1.60 eV along b and 1.64 eV along c.", "Up to 9 eV, the mean ε₂, smoothed, has a peak of 25 at 3.3 eV.", "Light of 589 nm lies above the direct gap, so the index there is the real part of a complex one, which we haven't tested and which can change fast with the wavelength. The mean index rises by 0.1875 from 656 to 486 nm, for an Abbe number of 20.5, which doesn't count, since the crystal absorbs at or near those wavelengths.", "Sunlight (AM1.5G) offers 29.3 mA/cm² above the band gap of 1.49 eV, of which a film 500 nm thick on a mirror, with no reflection at its front, absorbs 25.2 by direct transitions. With only the radiative loss of a perfect absorber with that gap, a film's efficiency would be 27.6%.", "Spin–orbit coupling, which is left out, narrows the least direct gap by 0.06 eV, and may move the onsets by as much."]}, "run_times": {"this_property": ["HSE06 single point with band energies (20 atoms, 32 k-points, bands at 2 k-points): 66 s on 32 vCPUs (Intel Xeon).", "r²SCAN+rVV10 single point with independent-particle optics, 2 runs (20 atoms, 32 k-points): 71 s (1 k-point for the optics, 31 empty bands) and 19 min (94 empty bands) on 4 vCPUs (AMD EPYC).", "Together these used 1.9 vCPU-hours."]}}